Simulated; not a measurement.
{"formula": "W2Co3P", "space_group": "P6_3/mmc", "property": "orbital make-up of the electronic states", "method": {"name": "r²SCAN, with Löwdin's projections of the states", "program": "our DFT code", "known_error": "In our tests on 61 crystals, our DFT code and VASP agreed within 0.05 eV on a centre and 1 point on a share nine times in ten, but another choice of orbitals often changes a share by 10 to 60% of itself, and typically moves a centre by 0.1 eV, or by 0.3 for an early metal's d and 0.7 for a metal's p."}, "notes": ["Our DFT code projects the states on free atoms' orbitals, made orthogonal by Löwdin's method, and our own script averages over energy, so counts and shares are approximate.", "A shell's centre is the mean energy of the middle 80% of its filled states, over all its element's atoms, and its marks are the means around their 10% and 90% points. Its count includes its share of the bonds, so a formally empty shell has one too.", "Energies are from the Fermi level, and states are counted down to −12 eV, or −17 for W 5d and P 3p. A shell may have gaps between its marks, so its centre is a mean and needn't be a level. Weight in a distant band can pull a mark far out, and the centre too.", "Densities of states are of both spins, and are converged to about 5%, except beside narrow peaks and in dips. Those at the Fermi level are averaged over about 0.1 eV, so beside a steep edge they take in its tail.", "The rest of the states lies in shells that aren't named, such as most elements' outer s, or in no orbital, as between the atoms. Most metals' empty p shells aren't projected on, so their neighbours' counts and shares take in part of that weight.", "These states are calculated without spin–orbit coupling, which would split W 5d.", "The remaining notes are on the crystal's structure and ground state.", "r²SCAN puts the magnetic metals Cr, Fe and Co too low in energy beside many of their compounds, so one that has been made can seem unstable, most of all where that element is among its competing phases."], "structure": {"cell": {"a": 4.708, "c": 7.249}, "sites": [["W", "4f", "1/3", "2/3", 0.0654], ["Co", "6h", 0.8317, 0.6634, 0.25], ["P", "2a", 0, 0, 0]], "relaxed_in": "r²SCAN", "starting_structure": "a calculated one from the Materials Project"}, "values": {"filled_shells": {"W 5d": {"electrons_per_atom": 5.1, "centre_eV": -3.13, "lower_mark_eV": -6.3, "upper_mark_eV": -0.5}, "Co 3d": {"electrons_per_atom": 7.9, "centre_eV": -2.38, "lower_mark_eV": -4.7, "upper_mark_eV": -0.6}, "P 3p": {"electrons_per_atom": 3.6, "centre_eV": -6.28, "lower_mark_eV": -8.3, "upper_mark_eV": -2.5}}, "states_at_the_fermi_level_per_eV_per_atom": 0.79, "mean_states_per_eV_per_atom_in_ranges_from_the_fermi_level": {"−1.5 to 0 eV": 1.29, "−0.3 to 0 eV": 0.87, "0 to 0.3 eV": 0.64, "0 to 1.5 eV": 0.71}, "shares_at_the_fermi_level_percent": {"Co 3d": 57, "W 5d": 34, "P 3p": 1, "the rest": 7}, "states_at_the_fermi_level_per_eV_per_atom_of_its_element": {"W 5d": 0.81, "Co 3d": 0.91, "P 3p": 0.069}}, "ground_state": {"method": "r²SCAN", "program": "our DFT code", "energy_above_hull_meV_per_atom": 68, "magnetic_order": "none"}, "notes_on_the_results": {"notes": ["Within 1.5 eV of the Fermi level the density of states, per eV and atom and averaged over about 0.1 eV, is highest (1.97) at −1.10 eV. It stays above half of that from −1.38 to −0.23 eV. Within 1.5 eV of the Fermi level it is lowest (0.48) at the upper end of that range."]}, "run_times": {"this_property": ["Our DFT code, r²SCAN single point with density of states (12 atoms, 405 k-points, 2,304-point k-mesh for the density of states): 12 s on 16 vCPUs (AMD EPYC)."]}}